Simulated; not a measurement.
{"formula": "IrPd3Ge2", "space_group": "Ibam", "property": "plasma frequency and Fermi velocity", "method": {"name": "r²SCAN", "program": "The DFT code and BoltzTraP2 26.3.1", "known_error": "In our tests on 28 metals, its plasma frequencies missed the measured ones by 13% in the median and were mostly too high, most of all in the magnets Fe and FeSn, at 1.7 and 2.6 times the measured."}, "notes": ["BoltzTraP2 interpolated the bands from 503 irreducible k-points. The sums over the Fermi surface are at 300 K, without spin–orbit coupling. The plasma frequency is Drude's, unscreened. All electrons are taken to have one mean free path λ, which isn't calculated. Correlations that make electrons heavier are left out."], "structure": {"cell": {"a": 5.419, "b": 12.671, "c": 5.47}, "sites": [["Ir", "4a", 0, 0, 0.25], ["Pd", "4b", 0.5, 0, 0.25], ["Pd", "8j", 0.2314, 0.3141, 0], ["Ge", "8j", 0.2325, 0.1249, 0]], "relaxed_in": "r²SCAN", "starting_structure": "a calculated one from the Alexandria database"}, "values": {"plasma_frequency_eV": 3.96, "rms_fermi_velocity_1e5_m_per_s": 5.19, "resistivity_times_mean_free_path_1e-16_ohm_m2": 16.9, "lowest_plasma_frequency_eV": 3.84, "highest_plasma_frequency_eV": 4.09, "resistivity_times_mean_free_path_along_best_axis_1e-16_ohm_m2": 16.0, "resistivity_times_mean_free_path_along_worst_axis_1e-16_ohm_m2": 17.6}, "ground_state": {"method": "r²SCAN", "program": "dft", "energy_above_hull_meV_per_atom": 64, "magnetic_order": "none"}, "notes_on_the_results": {"notes": ["The plasma frequency is 4.09 eV along a, 3.93 along c and 3.84 along b, with a root mean square of 3.96. On their own k-mesh, these sums have 0.35 states per eV and atom at the Fermi level.", "The resistivity times λ is 16.0 × 10⁻¹⁶ Ω m² along a, 17.1 along c and 17.6 along b, with a harmonic mean of 16.9."]}, "run_times": {"this_property": ["r²SCAN single point with band energies, 5 runs (12 atoms, 243 k-points): from 8 s (bands at 77 k-points) to 38 s (bands at 320 k-points) on 16 vCPUs, summing to 93 s.", "BoltzTraP2, band interpolation and Boltzmann transport, 3 runs (12 atoms, 6 bands): from 3 s (77 irreducible k-points) to 6 s (503 irreducible k-points) on 4 vCPUs (AMD EPYC), summing to 12 s.", "Together these used 26 vCPU-minutes."]}}